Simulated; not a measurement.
{"formula": "BaPt3P3", "space_group": "Pm-3n", "property": "Bader charges", "method": {"name": "r²SCAN, with Bader's analysis of the density", "program": "our DFT code", "known_error": "In our tests on over 100 crystals, our DFT code's and VASP's mean charges of an element differed by 0.01 e in the median, and by about 0.3 e at most, in perchlorates, where our DFT code's match a calculation with all the electrons."}, "notes": ["A Bader charge is not an oxidation state: in a salt it's usually smaller, and in an alloy it also counts how the atoms share the space.", "Our own script averages the atoms' charges, and gives any maximum of the density on a bond between two like atoms of a non-metal or metalloid to those atoms.", "Electrons between the atoms, as in an electride, count as an atom's unless the density has a maximum there.", "The values leave out spin–orbit coupling."], "structure": {"cell": {"a": 6.611}, "sites": [["Ba", "2a", 0, 0, 0], ["Pt", "6c", 0.25, 0, 0.5], ["P", "6d", 0.25, 0.5, 0]], "relaxed_in": "r²SCAN", "starting_structure": "a calculated one from the Alexandria database"}, "values": {"mean_charges_e": {"Ba": 1.42, "Pt": -0.53, "P": 0.06}, "mean_basin_volumes_Å3": {"Ba": 26.1, "Pt": 22.7, "P": 16.7}}, "ground_state": {"method": "r²SCAN", "program": "our DFT code", "energy_above_hull_meV_per_atom": 96, "magnetic_order": "none"}, "run_times": {"this_property": ["Our DFT code, r²SCAN single point with Bader charges (14 atoms, 500 k-points): 28 s on 4 vCPUs (Intel Xeon)."]}}